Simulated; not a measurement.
{"series": "Guests making the same hops into vacancies of amorphous TaC, in which only the guest changes", "guest": "Pd", "host": "amorphous TaC", "what": "One Pd atom on a site of Ta, hopping into a vacancy of that site's element beside it. A real glass needn't diffuse by vacancies, which can close up, above all when it's warm.", "method": "Plane-wave PAW DFT in our DFT code, in neutral cells at the host's own lattice, with a Gaussian smearing of 0.1 eV and no vibrational terms. r²SCAN relaxed the atoms to about 0.025 eV/Å, and ran climbing-image elastic bands to 0.06, at the one k-point (¼, ¼, ¼) and without the program's default test that a top has only one unstable direction. Its energies are single points with a search for lower electronic states, on a shifted 2×2×2 mesh, with a smooth cutoff centred on 510 eV, and are extrapolated to no smearing. PBEsol and RPBE have the same structures, scaled to the host's volume in that functional, with no relaxation or search of their own, so a very low barrier can come out negative. They start from r²SCAN's state, or for a foreign guest from V to Ni afresh, with a moment on it.", "search": "The learned potential PET-MAD-S 1.6 tried 24 random vacancies, each with up to three of its nearest like atoms. 20 stayed open at both ends of a hop with a barrier, and each took its easiest such hop. r²SCAN ran 12 of them for the host's own atom, and these are among those that it confirmed. So they aren't a fair sample of all its sites, and probably favour that atom over a guest. A guest starts from that atom's band. The potential also relaxed three bowed paths for it, and r²SCAN ran the lowest that went another way, if that was about as low. Other neighbours' hops, and the vacancy's way back round the guest, weren't tried.", "definitions": "The substitution energy is that of exchanging a host atom for the guest, with both elements as reservoirs. It and the binding count from any lower state to which the host relaxed once its atom was put back (host_settled_by_eV). A vacancy's formation energy is against its own element too. The binding is positive where the guest makes the vacancy cheaper to form. The barrier is the path's top over its start. The activation over the host's own atom is the guest's barrier, less that atom's on the same hop and less the binding. An element's reference is its crystal, relaxed in each functional: face-centred cubic Pd (μB an atom: 0.4 in r²SCAN, 0.2 in PBEsol, 0.4 in RPBE, though the real metal is no magnet); body-centred cubic Ta. A rate is (kT/h) exp(−barrier/kT), with that prefactor assumed, for a guest that is already at the start. It ignores the hop back, and so is no rate of diffusion. Neighbours lie within 0.45 Å of the sum of the two covalent radii. Charges and volumes are Bader's, and are null where the program warned of unstable basins at or beside the guest, and for Be, whose charges proved erratic. Moments are Hirshfeld's, and in a host that is otherwise no magnet a small one on the cell alone may be an artefact. atoms_near lists those within 3.6 Å of the guest, by their x, y and z from it in Å. band is at the one k-point, and gives each image's distance of the guest from its start in Å, and its energy in eV. Of the other bands, an unfinished one was usually stopped as too high, so its top is no saddle, and one to no well ends under 0.05 eV below its top. band's_warnings are the program's own codes. estimated_change_at_a_relaxed_volume_eV comes from the pressures and the bulk modulus, and isn't included in any value.", "lab_check": "This sort of host hasn't been checked. In metallic glasses, changes between guests in the main method's mean activation over the host's own atom missed those in measured activation energies of diffusion by 105% of their size.", "known_errors": "Sites differ, and one guest's barriers in one host scatter by a median 60% of their mean. A missed path leaves a barrier too high. Twice as many bowed paths from another seed moved 48 barriers by a mean of 0.000 eV (0.0% of their mean size). Going from the one k-point to the mesh moved 1309 barriers of voids and vacancies by a mean of 0.05 eV (5% of their mean size), and a 3×3×3 mesh then moved 16 voids' barriers by a mean of 0.02 eV (1% of their mean size). VASP's r²SCAN, on the same structures, differed from 23 barriers by a mean of 0.005 eV (0.5% of their mean size). The test of a top's order left 13 voids' barriers unchanged, 12 of them in metallic glasses. Three more, in trial cells of nitrides, gave no comparison, as the repeat found a lower start. No larger cell was tried.", "the_host": {"cells": "3 periodic cells with no surface, chosen from four or five for a low energy and no strong Bragg peak, though so small a cell can be partly ordered or demixed. Learned potentials quenched them from the melt (NEP89, under 1 GPa, at about 800 K/ps; PET-MAD-S 1.6 at about 400 K/ps). The learned PET-MAD-S 1.6 annealed each briefly and kept whichever of 440 or more local disturbances, swaps of unlike atoms among them, lowered it, and r²SCAN relaxed it to about zero stress. Such a glass can still settle further, and a deposited film can be more porous, less pure or crystalline.", "atoms_in_a_cell": {"C": 56, "Ta": 56}, "in_r²SCAN_without_spin": {"density_g_cm3": 13.17, "one_cell's_rough_bulk_modulus_GPa": 240, "states_at_the_Fermi_level_per_eV_and_atom": 0.29, "mean_Bader_charges_e": {"C": -1.66, "Ta": 1.66}}}, "over_the_hops": {"on_Ta_sites": {"substitution_energy_eV": {"count": 4, "mean": {"r²SCAN": 2.11, "PBEsol": 2.18, "RPBE": 1.96}, "r²SCAN's_range": [1.47, 3.03], "r²SCAN's_standard_error": 0.33, "methods'_agreement_beyond_0.05_eV": {"on_each_member's_sign": {"agree": 4, "disagree": 0}, "on_each_pair's_order": {"agree": 6, "disagree": 0}}}, "binding_to_the_vacancy_eV": null, "barrier_eV": {"count": 3, "mean": {"r²SCAN": 0.87, "PBEsol": 0.82, "RPBE": 0.8}, "r²SCAN's_range": [0.75, 0.94], "r²SCAN's_standard_error": 0.06, "methods'_agreement_beyond_0.05_eV": {"on_each_member's_sign": {"agree": 3, "disagree": 0}, "on_each_pair's_order": {"agree": 2, "disagree": 0, "too_close_to_tell": 1}}}, "activation_over_the_host's_own_atom_eV": null}}, "hops": [{"hop": 1, "cell": 1, "between_sites_of": "Ta", "no_binding": "The guest's places with and without the vacancy are 1.4 Å apart, so the difference between two sites might count as binding.", "doubts": ["Some of these results are doubtful; see the notes after them."], "barrier_eV": {"r²SCAN": 0.75, "PBEsol": 0.64, "RPBE": 0.69}, "end_over_start_eV": {"r²SCAN": 0.75, "PBEsol": 0.63, "RPBE": 0.69}, "substitution_energy_eV": {"r²SCAN": 1.89, "PBEsol": 1.96, "RPBE": 1.76}, "barrier_of_the_host's_own_atom_eV": {"r²SCAN": 0.95, "PBEsol": 1.05, "RPBE": 0.99}, "log10_of_the_hop's_rate_per_s": {"100 °C": {"r²SCAN": 2.8, "PBEsol": 4.3, "RPBE": 3.6, "spread": 1.5}, "400 °C": {"r²SCAN": 7.6, "PBEsol": 8.4, "RPBE": 8.0, "spread": 0.8}}, "in_r²SCAN": {"with_no_vacancy": {"distance_from_the_site_Å": 0.4, "neighbours": {"C": {"count": 3, "shortest_Å": 2.13, "mean_Å": 2.2}, "Ta": {"count": 9, "shortest_Å": 2.83, "mean_Å": 3.05}}, "charge_e": -0.19, "volume_Å³": 17.5, "moment_μB": 0.0}, "at_the_start": {"neighbours": {"C": {"count": 3, "shortest_Å": 2.17, "mean_Å": 2.18}, "Ta": {"count": 5, "shortest_Å": 2.94, "mean_Å": 3.02}}, "charge_e": 0.07, "volume_Å³": 18.3, "moment_μB": 0.0, "atoms_near": "C 1.35 1.63 -0.46; C -1.11 -1.60 -0.98; C -0.73 -0.29 2.06; C -2.13 1.26 -1.28; Ta -0.45 2.56 -1.38; Ta -1.23 -0.20 -2.70; Ta 1.86 0.54 -2.27; Ta 0.73 2.73 1.25; Ta 0.47 -2.53 -1.76; C -3.03 0.26 -1.52; C 2.09 -1.41 2.32; C 0.69 -1.09 -3.27; C 3.39 -0.37 -0.92; C -1.44 2.74 1.81; C -1.27 3.33 0.52"}, "at_the_top": {"neighbours": {"C": {"count": 5, "shortest_Å": 2.09, "mean_Å": 2.26}, "Ta": {"count": 5, "shortest_Å": 2.79, "mean_Å": 3.05}}, "charge_e": 0.24, "volume_Å³": 17.0, "moment_μB": 0.0}, "moving_most_across_the_top": "the guest", "at_the_end": {"neighbours": {"C": {"count": 5, "shortest_Å": 2.12, "mean_Å": 2.23}, "Ta": {"count": 5, "shortest_Å": 2.76, "mean_Å": 3.01}}, "charge_e": 0.26, "volume_Å³": 16.4, "moment_μB": 0.0}, "jump_Å": 1.9, "neighbours_left_behind": 5, "other_atoms_that_moved_over_1_Å": [], "band": [[0.0, 0.0], [0.3, 0.09], [0.7, 0.18], [1.0, 0.25], [1.3, 0.5], [1.8, 0.7], [1.9, 0.7]], "moved_with_spin": false, "rise_in_the_cell's_pressure_from_start_to_top_GPa": 0.7, "estimated_change_at_a_relaxed_volume_eV": {"barrier": 0.0}}, "notes_on_the_results": {"doubts": ["The end lies under 0.05 eV below the top, on the band or in the single points, so the guest may fall straight back."]}}, {"hop": 2, "cell": 2, "between_sites_of": "Ta", "no_binding": "The guest's places with and without the vacancy are 2.3 Å apart, so the difference between two sites would count as binding.", "doubts": ["At the start, the guest lies over 1 Å from its place in the hop of the host's own atom."], "barrier_eV": {"r²SCAN": 0.93, "PBEsol": 0.93, "RPBE": 0.81}, "substitution_energy_eV": {"r²SCAN": 2.04, "PBEsol": 2.13, "RPBE": 1.96}, "barrier_of_the_host's_own_atom_eV": {"r²SCAN": 1.48, "PBEsol": 1.48, "RPBE": 1.42}, "vacancy's_formation_energy_with_no_guest_eV": {"r²SCAN": 2.58, "PBEsol": 2.63, "RPBE": 2.32}, "log10_of_the_hop's_rate_per_s": {"100 °C": {"r²SCAN": 0.4, "PBEsol": 0.3, "RPBE": 1.9, "spread": 1.6}, "400 °C": {"r²SCAN": 6.2, "PBEsol": 6.2, "RPBE": 7.1, "spread": 0.9}}, "in_r²SCAN": {"with_no_vacancy": {"distance_from_the_site_Å": 0.3, "neighbours": {"C": {"count": 4, "shortest_Å": 2.1, "mean_Å": 2.35}, "Ta": {"count": 10, "shortest_Å": 2.83, "mean_Å": 3.1}}, "charge_e": -0.05, "volume_Å³": 15.5, "moment_μB": 0.0}, "at_the_start": {"neighbours": {"C": {"count": 4, "shortest_Å": 2.03, "mean_Å": 2.2}, "Ta": {"count": 6, "shortest_Å": 2.73, "mean_Å": 2.85}}, "charge_e": 0.01, "volume_Å³": 16.0, "moment_μB": 0.0, "atoms_near": "C 0.35 1.63 -1.16; C -1.44 -1.48 0.22; C 1.57 -1.15 1.02; C 0.16 1.52 1.99; Ta 0.34 -2.68 0.34; Ta -1.09 2.53 0.23; Ta 1.86 2.06 0.32; Ta -2.81 0.06 0.38; Ta -1.29 1.01 -2.45; C 0.06 0.55 2.99; Ta -1.56 -1.80 -1.89; C 0.47 -2.66 -1.72; C 3.36 0.76 -0.27; C -3.02 -0.11 -1.87"}, "at_the_top": {"neighbours": {"C": {"count": 4, "shortest_Å": 2.1, "mean_Å": 2.19}, "Ta": {"count": 7, "shortest_Å": 2.88, "mean_Å": 3.02}}, "charge_e": -0.01, "volume_Å³": 17.4, "moment_μB": 0.0, "atoms_near": "C 1.73 -1.04 -0.56; C 0.03 1.24 1.75; C -1.22 -1.30 -1.38; C 0.84 2.11 0.14; Ta 0.47 -2.53 -1.29; Ta -1.95 1.75 1.22; Ta -2.60 0.16 -1.30; Ta -0.77 2.64 -1.37; Ta -0.25 -0.35 3.06; Ta 2.01 1.81 -1.59; Ta 2.38 -1.61 1.33; C 0.37 1.56 -2.86; C -3.37 0.34 0.81"}, "moving_most_across_the_top": "C, 2.3 Å from the guest", "jump_Å": 1.66, "neighbours_left_behind": 3, "other_atoms_that_moved_over_1_Å": ["C 1.4", "C 1.0"], "band": [[0.0, 0.0], [0.5, 0.11], [0.8, 0.15], [1.1, 0.25], [1.5, 0.44], [1.6, 0.92], [1.8, 0.33], [1.9, 0.11], [1.8, 0.4], [1.7, 0.35], [1.7, 0.41]], "band's_warnings": ["neb_end_point"], "other_bands'_tops_eV": ["1.12"], "moved_with_spin": false, "rise_in_the_cell's_pressure_from_start_to_top_GPa": 0.65, "estimated_change_at_a_relaxed_volume_eV": {"barrier": 0.02}}, "notes_on_the_results": {"doubts": ["At the end, a host atom lies over 1 Å from its place in the hop of the host's own atom."]}}, {"hop": 3, "cell": 2, "between_sites_of": "Ta", "no_barrier": "The guest hardly rests at its start, as its path rises by under 0.05 eV, on the band or in the single points.", "no_binding": "The pair falls from its start with hardly any barrier, so that is no resting place.", "substitution_energy_eV": {"r²SCAN": 3.03, "PBEsol": 2.89, "RPBE": 2.74}, "barrier_of_the_host's_own_atom_eV": {"r²SCAN": 1.49, "PBEsol": 1.47, "RPBE": 1.4}, "vacancy's_formation_energy_with_no_guest_eV": {"PBEsol": 3.8, "RPBE": 3.34}, "in_r²SCAN": {"with_no_vacancy": {"distance_from_the_site_Å": 0.2, "neighbours": {"C": {"count": 4, "shortest_Å": 2.14, "mean_Å": 2.26}, "Ta": {"count": 9, "shortest_Å": 2.87, "mean_Å": 3.12}}, "charge_e": 0.09, "volume_Å³": 15.6, "moment_μB": 0.0}, "at_the_start": {"neighbours": {"C": {"count": 4, "shortest_Å": 2.17, "mean_Å": 2.25}, "Ta": {"count": 9, "shortest_Å": 2.86, "mean_Å": 3.21}}, "charge_e": 0.23, "volume_Å³": 16.5, "moment_μB": 0.0}}}, {"hop": 4, "cell": 3, "between_sites_of": "Ta", "no_binding": "The guest's places with and without the vacancy are 1.2 Å apart, so the difference between two sites might count as binding.", "doubts": ["At the start, the guest lies over 1 Å from its place in the hop of the host's own atom."], "barrier_eV": {"r²SCAN": 0.94, "PBEsol": 0.9, "RPBE": 0.9}, "end_over_start_eV": {"r²SCAN": 0.7, "PBEsol": 0.63, "RPBE": 0.64}, "substitution_energy_eV": {"r²SCAN": 1.47, "PBEsol": 1.74, "RPBE": 1.38}, "barrier_of_the_host's_own_atom_eV": {"r²SCAN": 1.77, "PBEsol": 1.96, "RPBE": 1.72}, "vacancy's_formation_energy_with_no_guest_eV": {"r²SCAN": 3.44, "PBEsol": 4.07, "RPBE": 3.24}, "log10_of_the_hop's_rate_per_s": {"100 °C": {"r²SCAN": 0.2, "PBEsol": 0.8, "RPBE": 0.8, "spread": 0.6}, "400 °C": {"r²SCAN": 6.1, "PBEsol": 6.4, "RPBE": 6.4, "spread": 0.3}}, "in_r²SCAN": {"with_no_vacancy": {"distance_from_the_site_Å": 0.6, "neighbours": {"C": {"count": 2, "shortest_Å": 2.15, "mean_Å": 2.18}, "Ta": {"count": 10, "shortest_Å": 2.75, "mean_Å": 3.18}}, "charge_e": -0.3, "volume_Å³": 18.5, "moment_μB": 0.0}, "at_the_start": {"neighbours": {"C": {"count": 2, "shortest_Å": 2.06, "mean_Å": 2.11}, "Ta": {"count": 6, "shortest_Å": 2.89, "mean_Å": 3.08}}, "charge_e": -0.12, "volume_Å³": 20.6, "moment_μB": 0.0}, "at_the_top": {"neighbours": {"C": {"count": 3, "shortest_Å": 2.01, "mean_Å": 2.33}, "Ta": {"count": 8, "shortest_Å": 2.71, "mean_Å": 3.21}}, "charge_e": 0.01, "volume_Å³": 18.2, "moment_μB": 0.0}, "moving_most_across_the_top": "the guest", "at_the_end": {"neighbours": {"C": {"count": 3, "shortest_Å": 2.05, "mean_Å": 2.24}, "Ta": {"count": 7, "shortest_Å": 2.7, "mean_Å": 3.05}}, "charge_e": -0.07, "volume_Å³": 17.8, "moment_μB": 0.0}, "jump_Å": 2.24, "neighbours_left_behind": 4, "other_atoms_that_moved_over_1_Å": [], "band": [[0.0, 0.0], [0.5, 0.07], [0.9, 0.11], [1.3, 0.49], [1.7, 0.91], [2.0, 0.77], [2.2, 0.65], [2.2, 0.57]], "moved_with_spin": false, "rise_in_the_cell's_pressure_from_start_to_top_GPa": 0.41, "estimated_change_at_a_relaxed_volume_eV": {"barrier": -0.02}}}], "run_times": ["r²SCAN relaxations and elastic bands in our DFT code, for a hop into a vacancy, 4 runs (111 atoms): 25 to 54 s each on one H200.", "searches for lower electronic states, and single points in r²SCAN, PBEsol and RPBE, in our DFT code, 6 runs (111 to 112 atoms): 33 to 118 s each on one H200.", "a search for paths on the learned potential PET-MAD-S 1.6, 4 runs (111 atoms): 53 to 658 s each on 4 vCPUs (AMD EPYC).", "r²SCAN relaxations and elastic bands in our DFT code, for a hop into a vacancy, 4 runs (111 atoms): 48 to 144 s each on one H100.", "searches for lower electronic states, and single points in r²SCAN, PBEsol and RPBE, in our DFT code, 9 runs (111 to 112 atoms): 33 to 115 s each on one H100.", "r²SCAN relaxations in our DFT code, of a guest on the host's site, 4 runs (112 atoms): 162 to 306 s each on 8 vCPUs (AMD EPYC).", "r²SCAN relaxation of an element's crystal in our DFT code, 2 runs (1 atoms): 9 to 11 s each on 8 vCPUs (AMD EPYC).", "PBEsol relaxation of an element's crystal in our DFT code, 2 runs (1 atoms): 8 to 9 s each on 8 vCPUs (AMD EPYC).", "RPBE relaxation of an element's crystal in our DFT code, 2 runs (1 atoms): 8 to 9 s each on 8 vCPUs (AMD EPYC)."]}